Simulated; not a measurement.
{"formula": "AsS2", "space_group": "P2_1", "property": "lattice thermal conductivity", "of": {"temperature_K": 600}, "method": {"name": "the phonons' Boltzmann equation with three-phonon, four-phonon and isotope scattering, and wave-like tunnelling between branches, on forces from r²SCAN+rVV10", "program": "Our DFT code, phono3py 4.13 and FourPhonon 1.3, with our own scripts for the force constants", "known_error": "In our test of r²SCAN+rVV10 near 300 K on 14 crystals of layers or chains, and none of molecules, it was typically a factor of 1.4 from the measured value, and mostly too high."}, "notes": ["The conductivity is a mean over directions, for the perfect lattice as it is at 0 K, whether or not that survives to this temperature.", "The force constants were fitted to the forces in 142 randomly displaced supercells, with Born charges found by perturbation theory in our DFT code with r²SCAN.", "The strongest bonds set the cubic forces' share, which says little of a loosely held atom.", "The carriers' medians are weighted by the heat that each mode carries, and that of the free path needn't be the product of the other two. These medians follow whichever modes still carry the heat, so more scattering can raise them.", "Branches are counted from the lowest at each wavevector.", "The phonons' mesh has 245 wavevectors, and a listed mode's share of the heat is that of all its equivalent wavevectors together. The modes nearest Γ also stand for the longer waves that the mesh misses, so their shares, and those of the lowest frequencies, depend on the mesh.", "Tunnelling between branches is in the conductivity, and is left out of the shares of the heat and of the medians.", "The grains' walls are taken to scatter every phonon.", "An element's sites are numbered in the order in which the structure lists them.", "Wavevectors q are in the reciprocal axes of the conventional cell.", "The remaining notes are on the crystal's structure and ground state.", "The gap in r²SCAN+rVV10 is typically 20 to 30% too narrow, by our tests."], "caution": "Some of these results are doubtful; see the notes after them.", "values": {"conductivity_W_per_m_K": 0.89, "conductivity_by_axis_W_per_m_K": {"a": null, "b": null, "c": null}, "principal_conductivities_W_per_m_K": [null, null, 1.2], "isotopically_pure_conductivity_W_per_m_K": 0.89, "conductivity_in_100_nm_grains_W_per_m_K": 0.77, "frequency_below_which_heat_is_carried_in_100_nm_grains_cm-1": {"50%": 36, "90%": 67}, "percent_of_heat_by_the_lowest_three_branches_in_100_nm_grains": 68, "lattice_thermal_diffusivity_mm2_per_s": 0.5, "isochoric_heat_capacity_MJ_per_m3_K": 1.77, "heat_carriers": {"median_free_path_nm": 12, "median_speed_km_per_s": 1.9, "median_lifetime_ps": 6.1, "percent_of_heat_capacity_that_carries_half_the_heat": 0.97}, "frequency_below_which_heat_is_carried_cm-1": {"50%": 32, "90%": 62}, "percent_of_heat_by_frequency_cm-1": {"0 to 20": 12, "20 to 40": 54, "40 to 60": 24, "60 to 80": 5, "80 to 100": 0, "100 to 120": 1, "over 120": 5}, "percent_of_heat_by_branch": {"1": 26, "2": 22, "3": 24, "4": 9, "5": 7, "6": 2, "7 to 72": 11}, "modes_that_carry_the_most_heat": [{"branch": 3, "at": "q = (0, 0, 1/7)", "equivalent_wavevectors": 2, "frequency_cm-1": 21, "speed_km_per_s": 3.5, "lifetime_ps": 20, "percent_of_heat": 3.5}, {"branch": 3, "at": "q = (0, 1/5, 0)", "equivalent_wavevectors": 2, "frequency_cm-1": 23, "speed_km_per_s": 3.3, "lifetime_ps": 15, "percent_of_heat": 2.7}, {"branch": 3, "at": "q = (1/7, 0, 0)", "equivalent_wavevectors": 2, "frequency_cm-1": 22, "speed_km_per_s": 3.1, "lifetime_ps": 18, "percent_of_heat": 2.6}, {"branch": 2, "at": "q = (0, 1/5, 1/7)", "equivalent_wavevectors": 4, "frequency_cm-1": 21, "speed_km_per_s": 2.4, "lifetime_ps": 17, "percent_of_heat": 2.4}, {"branch": 3, "at": "q = (1/7, 1/5, 0)", "equivalent_wavevectors": 4, "frequency_cm-1": 27, "speed_km_per_s": 2.7, "lifetime_ps": 10, "percent_of_heat": 2.0}, {"branch": 2, "at": "q = (1/7, 1/5, 0)", "equivalent_wavevectors": 4, "frequency_cm-1": 22, "speed_km_per_s": 2.2, "lifetime_ps": 13, "percent_of_heat": 1.6}, {"branch": 3, "at": "q = (0, 1/5, 1/7)", "equivalent_wavevectors": 4, "frequency_cm-1": 29, "speed_km_per_s": 2.8, "lifetime_ps": 7.4, "percent_of_heat": 1.6}, {"branch": 2, "at": "q = (0, 0, 1/7)", "equivalent_wavevectors": 2, "frequency_cm-1": 13, "speed_km_per_s": 2.5, "lifetime_ps": 16, "percent_of_heat": 1.4}], "heat_capacity_weighted_anharmonic_linewidth_percent_of_frequency": 4.4, "that_linewidth_without_four_phonon_scattering_percent": 2.1, "cubic_forces_at_classical_thermal_displacements_percent_of_harmonic": 23, "four_phonon_percent_of_heat_carrying_phonons_scattering": 12, "tunnelling_percent_of_conductivity": 17}, "structure": {"cell": {"a": 7.154, "b": 10.007, "c": 7.922, "beta": 106.16}, "sites": [["As", "2a", 0.0355, 0, 0.3759], ["As", "2a", 0.1107, 0.5092, 0.1562], ["As", "2a", 0.2676, 0.2839, 0.9375], ["As", "2a", 0.4055, 0.2906, 0.4684], ["S", "2a", 0.0509, 0.2848, 0.6594], ["S", "2a", 0.0532, 0.2877, 0.1117], ["S", "2a", 0.237, 0.9742, 0.6592], ["S", "2a", 0.2693, 0.0007, 0.2194], ["S", "2a", 0.3186, 0.5054, 0.9783], ["S", "2a", 0.3191, 0.5065, 0.4359], ["S", "2a", 0.3616, 0.7885, 0.6858], ["S", "2a", 0.3957, 0.8154, 0.2457]], "relaxed_in": "r²SCAN+rVV10", "starting_structure": "a calculated one from the Materials Project"}, "ground_state": {"method": "r²SCAN+rVV10", "program": "our DFT code", "energy_above_hull_meV_per_atom": 18, "magnetic_order": "none"}, "notes_on_the_results": {"notes": ["The direction of the lowest principal value lies along b.", "The lowest value by direction isn't settled, since much of it is tunnelling between modes, which this method overestimates across weakly bound layers or chains. So only the highest counts as a value.", "The conductivity would be 12% higher without four-phonon scattering, and 1% higher in the relaxation-time approximation.", "Our own correction for the longest sound waves, which phono3py's mesh samples poorly, gives 12% of the conductivity.", "Tunnelling isn't calculated again for the mean values without four-phonon scattering, with one isotope of each element and in grains, but is held at 0.16 W/(m K).", "By the fitted force constants, the lowest optical mode at Γ is 30 cm⁻¹, moving the atoms mostly along a, with 53% of its kinetic energy on As (14% on As2 and 13% on As1) and 47% on S; and the lowest mode of the waves that double the cell, at q = (0, 1/2, 0), is 20 cm⁻¹, moving the atoms mostly along a, with 54% of its kinetic energy on As (14% on As1 and 14% on As2) and 46% on S. Under 40 cm⁻¹ the fit can be off by tens of cm⁻¹, and can hide a weak instability.", "At 600 K its phonons are strongly damped. Heat then also shifts their frequencies, which is left out, and can change the value by a third or more.", "A separate calculation of its harmonic spectrum, by frozen waves, found no imaginary mode at its own wavevectors.", "The remaining notes are on the crystal's structure and ground state.", "Only estimates put some other structures of this formula higher, so one may still be lower. They rest partly on a stored DFT result in ABINIT's r²SCAN, shifted by a fit to the scale of our DFT code's r²SCAN+rVV10, and partly on a structure that a learned potential relaxed, and DFT didn't."]}, "run_times": {"this_property": ["Drawing of randomly displaced supercells: 3 s on 4 vCPUs (Intel Xeon).", "Our DFT code, r²SCAN+rVV10 single point, 73 runs: from 26 s (72 atoms, 4 k-points) to 5.7 min (120 atoms, 4 k-points) on 4 vCPUs, summing to 1.7 h.", "Our DFT code, r²SCAN+rVV10 single point, 19 runs: from 3 s (96 atoms, 4 k-points) to 4 s (72 atoms, 18 k-points) on one H100 GPU, summing to 59 s.", "Our DFT code, r²SCAN+rVV10 single point, 54 runs: from 12 s (96 atoms, 3 k-points) to 60 s (120 atoms, 2×2×2 k-mesh) on 16 vCPUs, summing to 25 min.", "Our DFT code, r²SCAN DFPT permittivity and Born charges with their ground state (24 atoms, 40 k-points, further k-points of its own for the field's response): 2.2 min on 16 vCPUs (AMD EPYC).", "phono3py and FourPhonon, phonon Boltzmann transport with three-phonon scattering and randomly sampled four-phonon processes, after a fit of force constants to given forces (24 atoms, 245 three-phonon q-points): 20 min on 16 vCPUs (Intel Xeon).", "Together these used 20 vCPU-hours and 59 s of an H100."]}}